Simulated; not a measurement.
{"formula": "V3Cr2Pd", "space_group": "P4/mmm", "property": "optical response and colour of a metal", "method": {"name": "r²SCAN", "program": "dft", "known_error": "In our tests on 21 metals, its reflectance near 633 nm missed the measured one by 4 percentage points in the median, but by 19 to 28 in copper, TiN and AuAl₂, and in an earlier test by 38 in VN."}, "notes": ["The spectrum is that of independent particles, without local fields or spin–orbit coupling. The free electrons' damping isn't calculated, but taken as 0.1 eV. The transitions between bands are smeared by 0.1 eV, and their lifetimes, which would smooth peaks and dips, are left out.", "A reflectance is a flat surface's at normal incidence, and the colour is that of its mirror reflection in daylight. They and ε are means over polarisations. The film is free-standing and has that mean ε, and the sunlight is AM1.5G. The sphere is far smaller than the wavelength, and a value for a range is a mean over photon energy. The dip is the lowest clear local minimum from 390 to 750 nm, and its place is only rough.", "These are the figures of the magnetic order that is given, and can change much with that order. The plasma energy and colour can be far off if the moments are false.", "The lowest plasmon is taken as the first energy at which ε₁ rises through zero with an ε₂ under 2, or under 5 if that zero is sharp. The strongest peak of energy loss can lie far higher. Over 8 eV ε₁ often grazes zero, so the plasmon can be many eV wide, and another zero could have counted. Its energy hasn't been tested against measurement.", "The remaining notes are on the crystal's structure and ground state.", "r²SCAN puts the magnetic metals Cr, Fe and Co too low in energy beside many of their compounds, so one that has been made can seem unstable, most of all where that element is among its competing phases.", "r²SCAN can give a metal moments that are too large, or that the real one lacks, and can choose the wrong order."], "structure": {"cell": {"a": 2.977, "c": 9.059}, "sites": [["V", "1a", 0, 0, 0], ["V", "2g", 0, 0, 0.3153], ["Cr", "2h", 0.5, 0.5, 0.1629], ["Pd", "1d", 0.5, 0.5, 0.5]], "relaxed_in": "r²SCAN", "starting_structure": "a calculated one from the Alexandria database"}, "values": {"unscreened_plasma_energy_of_free_electrons_eV": 3.39, "least_unscreened_plasma_energy_over_polarisations_eV": 2.72, "polarisation_of_plasmon_and_onset": "across c", "lowest_plasmon_eV": 10.42, "interband_onset_eV": null, "reflectance_percent": {"450 nm": 57, "550 nm": 55, "633 nm": 54, "650 nm": 55}, "permittivity_at_633_nm": {"ε1": 6.3, "ε2": 25}, "dip_in_reflectance": {"wavelength_nm": 580, "reflectance_percent": 53}, "interband_ε2": {"0.5 eV": 91, "0.75 eV": 62, "1 eV": 41, "1.25 eV": 30, "1.5 eV": 29, "2 eV": 25, "3 eV": 27, "5 eV": 10}, "colour_CIELAB": {"L*": 79, "a*": 0, "b*": -3, "C*": 3}, "sunlight_absorbed_by_an_opaque_piece_percent": 40, "daylight_through_a_10_nm_film_percent": 16, "width_of_hyperbolic_range_eV": 0.0, "absorption_of_a_small_sphere_in_water_um2_per_um3": {"400 to 700 nm": 9.0, "700 to 1350 nm": 4.4}, "mean_interband_ε2_from_800_to_2500_nm": 47}, "ground_state": {"method": "r²SCAN", "program": "dft", "energy_above_hull_meV_per_atom": 54, "magnetic_order": "ferrimagnetic"}, "notes_on_the_results": {"notes": ["The free electrons' plasma energy is 3.39 eV (3.7 across c and 2.7 along c). The plasmon is given for light polarised across c, where the crystal conducts best. That polarisation's ε₁ first rises through zero at 1.29 eV, but with an ε₂ of 22 that is too damped to count as a plasmon. The lowest zero that is sharp, or has little loss, is the plasmon at 10.42 eV.", "For light polarised across c, the ε₂ of the transitions between bands is already over 1 at 0.3 eV, the lowest energy that is looked at, so no onset is given. A clear window, in which it stays under 1 just above the plasmon, is looked for only where the plasmon lies under 5 eV.", "At 633 nm, depending on the polarisation, it reflects 56% across c and 50% along c, a contrast of 6 points.", "The absorption of a small sphere of it in water has no strong, clear peak between 0.5 and 5 eV, but rises to 43 μm² per μm³ by 5 eV. The sphere's plasmon needs ε₁ near −3.5 and a small ε₂.", "From 1.32 eV to 1.89 eV, ε₁ is negative for one polarisation and positive for another, and that is the widest of several such stretches. But to count as hyperbolic it has to be larger in size than ε₂ in both, and no such range is 0.05 eV wide. Within that stretch it comes nearest at 1.64 eV, where ε is 12 + 27i across c and −9.9 + 28i along c."]}, "run_times": {"this_property": ["r²SCAN single point with independent-particle optics (6 atoms, 1,152 k-points, 100 bands, k·p interpolation between the k-points, spin-polarised): 2.4 min on 4 vCPUs (AMD EPYC)."]}}